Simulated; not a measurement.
{"formula": "Ni2Sn3", "space_group": "P6_3/mmc", "property": "relaxed structure and formation energy", "method": {"name": "r²SCAN", "program": "dft", "known_error": "On alloys and other crystals with few anions or none in our tests, it missed measured formation enthalpies by 0.05 eV per atom and volumes by 1.5% on average. Its competing phases and elements may have used any of our builds. Put on one zero, their energies agreed within 0.13 meV per atom in nine of ten, but about one magnetic run in fifty ended in another state."}, "notes": ["A learned potential took the relaxation's first steps, and DFT finished it. No distortion of lower symmetry was looked for, except any that an order of spins or orbitals brings, so the crystal may be unstable against one.", "The values with spin–orbit coupling rest on a further run, with no atom moved. All the others leave it out.", "The hull is built from a list of measured and predicted phases of these elements, in the same method. Most of those were relaxed by a learned potential and then loosely by DFT, which in a few left the potential's cell as it was.", "In our tests the cohesive energies of 22 transition metals missed by 0.4 eV per atom on average, and a compound carries its elements' errors in proportion.", "The states at the Fermi level are averaged over about 0.1 eV.", "A label such as Sn1 counts that element's sites, in the structure's order.", "The formation energy is relative to ferromagnetic fcc Ni and grey Sn.", "Our list of phases has no other structure of this formula, so none was compared.", "r²SCAN puts grey tin, the reference for Sn, about 0.1 eV per atom too far below white tin, the metal (against the real difference in Mehl et al., arXiv:2010.07168). So a metal's formation energy can be about 0.1 eV too high for each Sn atom, as our fit to measured intermetallics also finds, with a wide scatter. That changes its energy above the hull only where elemental Sn is a competing phase."], "values": {"formation_energy_eV_per_atom": -0.16, "energy_above_hull_meV_per_atom": 8, "cohesive_energy_eV_per_atom": 3.98, "band_gap_eV": 0.0, "states_at_fermi_level_per_eV_per_atom": 0.31, "unenhanced_sommerfeld_coefficient_mJ_per_K2_per_mol_of_atoms": 0.74, "density_g_per_cm3": 8.42, "volume_Å3_per_atom": 18.67, "magnetic_order": "none", "formation_energy_with_spin_orbit_eV_per_atom": -0.157, "band_gap_with_spin_orbit_eV": 0.0, "states_at_fermi_level_with_spin_orbit_per_eV_per_atom": 0.32, "dimensions_of_bonding": 3, "is_polar": false, "nearest_neighbours_Å": {"Ni–Ni": 2.52, "Ni–Sn": 2.59}, "neighbours": {"Ni": "1 Ni at 2.52 Å and 7 Sn (3 at 2.59, 3 at 2.72 and 1 at 2.74 Å)", "Sn1": "6 Ni at 2.72 Å and 6 Sn at 3.26 Å", "Sn2": "4 Ni (3 at 2.59 and 1 at 2.74 Å) and 6 Sn (3 at 3.00 and 3 at 3.26 Å)"}, "lowest_mixture_of_other_formulas": [{"formula": "NiSn", "space_group": "P6_3/mmc", "share_of_atoms": 0.8, "formation_energy_eV_per_atom": -0.21}, {"formula": "Sn", "share_of_atoms": 0.2}], "energy_above_that_mixture_meV_per_atom": 8}, "structure": {"cell": {"a": 4.169, "c": 12.401}, "sites": [["Ni", "4f", "1/3", "2/3", 0.1485], ["Sn", "2b", 0, 0, 0.25], ["Sn", "4f", "1/3", "2/3", 0.5722]], "relaxed_in": "r²SCAN", "before_relaxation": {"source": "a calculated one from the Alexandria database", "space_group": "P6_3/mmc", "cell": {"a": 4.216, "c": 12.573}, "sites": [["Ni", "4f", "1/3", "2/3", 0.1485], ["Sn", "2b", 0, 0, 0.25], ["Sn", "4f", "1/3", "2/3", 0.5725]]}}, "notes_on_the_results": {"notes": ["The relaxed crystal is itself among the listed phases, one built by analogy with a form of Pt₂Sn₃.", "No lower state came from starting with parallel spins."]}, "run_times": {"relaxation_and_ground_state": ["The learned potential PET-OMat, first guess at the structure, which DFT may not use (10 atoms): 8 s on 4 vCPUs (AMD EPYC).", "r²SCAN single point, 5 runs (10 atoms): from 7 s (243 k-points, light settings) to 14 s (576 k-points) on 4 vCPUs (AMD EPYC), summing to 57 s.", "r²SCAN relaxation (10 atoms, 243 k-points, 5 steps): 15 s on 4 vCPUs (AMD EPYC).", "r²SCAN relaxation (10 atoms, 576 k-points, 4 steps): 10 s on 16 vCPUs (AMD EPYC).", "r²SCAN single point with band energies (10 atoms, 400 k-points, bands at 128 k-points): 10 s on 16 vCPUs (AMD EPYC).", "r²SCAN single point with density of states (10 atoms, 147 k-points, 1,176-point k-mesh for the density of states): 19 s on 4 vCPUs (AMD EPYC).", "r²SCAN+SOC single point with density of states (10 atoms, 147 k-points, 1,176-point k-mesh for the density of states): 18 s on 16 vCPUs (AMD EPYC).", "Together these used 17 vCPU-minutes."]}}